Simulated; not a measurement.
{"formula": "TiF4", "space_group": "Pnma", "property": "lattice thermal conductivity", "of": {"temperature_K": 600}, "method": {"name": "the phonons' Boltzmann equation with three-phonon, four-phonon and isotope scattering, and wave-like tunnelling between branches, on forces from r²SCAN+rVV10", "program": "The DFT code, phono3py 4.13 and FourPhonon 1.3, with our own scripts for the force constants", "known_error": "In our tests near 300 K, some in PBEsol, crystals that were too anharmonic for this method or had imaginary modes came out at 0.3 to 4 times the measured value."}, "notes": ["An element's sites are numbered in the order in which the structure lists them.", "Wavevectors q are in the reciprocal axes of the conventional cell.", "The remaining notes are on the crystal's structure and ground state.", "A real form can lie above another if it is made at high pressure or temperature. DFT can also misrank two forms, as r²SCAN puts rutile above anatase, and hcp Co above bcc.", "The gap of a halide in r²SCAN+rVV10 is typically 25 to 35% too narrow, by our tests."], "caution": "Some of these results are doubtful; see the notes after them.", "structure": {"cell": {"a": 22.131, "b": 3.859, "c": 9.401}, "sites": [["Ti", "4c", 0.0732, 0.25, 0.1434], ["Ti", "4c", 0.0983, 0.25, 0.5522], ["Ti", "4c", 0.2366, 0.25, 0.297], ["F", "4c", 0.0242, 0.25, 0.6169], ["F", "4c", 0.0694, 0.25, 0.3549], ["F", "4c", 0.0895, 0.25, 0.9633], ["F", "4c", 0.1386, 0.25, 0.7114], ["F", "4c", 0.1606, 0.25, 0.1847], ["F", "4c", 0.1769, 0.25, 0.4511], ["F", "4c", 0.2715, 0.25, 0.7992], ["F", "4c", 0.2753, 0.25, 0.1348], ["F", "4c", 0.296, 0.25, 0.4189], ["F", "4c", 0.3997, 0.25, 0.0345], ["F", "4c", 0.4218, 0.25, 0.6605], ["F", "4c", 0.4943, 0.25, 0.365]], "relaxed_in": "r²SCAN+rVV10", "starting_structure": "a calculated one from the Materials Project"}, "values": {"conductivity_W_per_m_K": null}, "ground_state": {"method": "r²SCAN+rVV10", "program": "dft", "energy_above_hull_meV_per_atom": 9, "magnetic_order": "none"}, "notes_on_the_results": {"notes": ["The conductivity isn't settled, since at 600 K the calculated widths of its phonons are on average 31.0% of their frequencies, counting none as over 100%, and we trust this perturbation theory only up to 8%. Without four-phonon scattering, whose calculated rates are unsure once they are so high, the mean width would be 12.9%. The fitted force constants give no imaginary phonon.", "Much of the heat would pass by tunnelling between modes, which this method overestimates in a crystal of weakly bound layers, chains or molecules. The solution itself came to 1.20 W/(m K), as a mean over directions. That and the figures below may be far off, and count as no values. In our tests, crystals that were too anharmonic mostly came out at 0.4 to 0.9 times their measured conductivities, but CuI at 4 times. The force constants were fitted to the forces in 36 randomly displaced supercells, with Born charges found by perturbation theory with r²SCAN.", "By direction, the solution came to 0.89 W/(m K) along a, 1.81 along b and 0.90 along c. The lowest isn't settled, since much of it is tunnelling between modes, which this method overestimates across weakly bound layers or chains. The middle principal value, 0.90, may be too high, since 94% of it is tunnelling between modes, which this method overestimates across weakly bound chains or molecules.", "The heat capacity is 2.90 MJ/(m³ K). In displacements as large as classical thermal motion's, the cubic forces are 26% of the harmonic ones. The strongest bonds set that figure, which says little of a loosely held atom. Over all the modes, most of which carry little heat, the phonons' widths are on average 31.0% of their frequencies, and would be 12.9% without four-phonon scattering. Four-phonon collisions make 39% of the scattering of those that carry the heat.", "Half of the heat is carried by phonons below 248 cm⁻¹, and nine tenths below 507, in a spectrum that reaches 837. Half is carried by free paths of over 0.53 nm, in modes that hold 4.2% of the heat capacity. Half is carried by phonons that are faster than 4.1 km/s, and half by those that live longer than 0.11 ps. These medians follow whichever modes still carry the heat, so more scattering can raise them.", "By frequency, in steps of 100 cm⁻¹ from zero, the shares of the heat are 23, 4, 31, 26, 6 and 7%, with 4% above 600. By branch, counted from the lowest at each wavevector, the first 6 carry 4, 4, 4, 1, 2 and 1%, and the other 174 together 85%.", "These are the 8 modes with the largest shares of the heat on this mesh of 63 wavevectors, each with its number of equivalent wavevectors, its frequency, speed and lifetime, and their joint share: branch 2 at q = (1/3, 0, 0), ×2, 13 cm⁻¹, 2.5 km/s, 9.1 ps, 1.9%; branch 117 at q = (1/3, 2/7, 1/3), ×8, 340 cm⁻¹, 7.8 km/s, 0.11 ps, 1.5%; branch 118 at q = (1/3, 2/7, 1/3), ×8, 341 cm⁻¹, 7.7 km/s, 0.10 ps, 1.4%; branch 119 at q = (1/3, 2/7, 1/3), ×8, 341 cm⁻¹, 7.3 km/s, 0.11 ps, 1.4%; branch 3 at q = (1/3, 0, 1/3), ×4, 25 cm⁻¹, 1.7 km/s, 2.2 ps, 1.3%; branch 120 at q = (1/3, 2/7, 1/3), ×8, 342 cm⁻¹, 7.3 km/s, 0.11 ps, 1.3%; branch 148 at q = (1/3, 1/7, 1/3), ×8, 527 cm⁻¹, 7.5 km/s, 0.09 ps, 1.1%; branch 1 at q = (1/3, 1/7, 0), ×4, 27 cm⁻¹, 2.0 km/s, 1.1 ps, 1.1%. The modes nearest Γ also stand for the longer waves that the mesh misses, so their shares, and those of the lowest frequencies, depend on the mesh. The four-phonon rates are sampled at random, so the lifetime and share of a mode that is scattered mostly that way can be far off.", "It would be 30% higher without four-phonon scattering, the same with one isotope of each element, and the same by relaxation times, which treat every collision as resisting the flow. Tunnelling between modes gives 74% of it, or 0.89 W/(m K), which is left out of the shares of the heat above. In grains of 100 nm, whose walls scatter every phonon, it is 1.20 W/(m K), or 100% as much. That includes 0.89 W/(m K) of tunnelling, which was calculated again with the walls' scattering added to the modes' widths. Of the heat in those grains, tunnelling aside, half is carried below 249 cm⁻¹ and nine tenths below 507, and the lowest three branches carry 11%. Tunnelling isn't calculated again for the mean values without four-phonon scattering and with one isotope of each element, but is held at 0.89 W/(m K).", "By the fitted force constants, the lowest optical mode at Γ is 23 cm⁻¹, moving the atoms mostly along c, with 61% of its kinetic energy on F and 39% on Ti (13% on Ti3 and 13% on Ti2); and the lowest mode of the waves that double the cell, at q = (1/2, 0, 0), is 14 cm⁻¹, moving the atoms mostly along c, with 61% of its kinetic energy on F and 39% on Ti (13% on Ti2 and 13% on Ti1). Under 40 cm⁻¹ the fit can be off by tens of cm⁻¹, and can hide a weak instability. A mode can be low because its atoms are heavy, so these shares needn't show which atom is held most loosely.", "At 600 K its phonons are strongly damped. Heat then also shifts their frequencies, which is left out, and can change the value by a third or more.", "In its harmonic spectrum, by frozen waves, a mode at Γ or on the zone's boundary is too soft, beside the calculation's noise, to be sure of its frequency or that it's real.", "The remaining notes are on the crystal's structure and ground state.", "The crystal lies 9 meV per atom above another structure of this formula, one from our own calculations in space group P-42_1m."]}, "run_times": {"this_property": ["Drawing of randomly displaced supercells: 5 s on 4 vCPUs (AMD EPYC).", "r²SCAN+rVV10 single point, 40 runs: from 22 s (240 atoms, 1 k-point) to 81 s (240 atoms, 4 k-points) on 16 vCPUs, summing to 30 min.", "r²SCAN DFPT permittivity and Born charges with their ground state (60 atoms, 12 k-points, further k-points of its own for the field's response): 75 s on 16 vCPUs (AMD EPYC).", "phono3py and FourPhonon, phonon Boltzmann transport with three-phonon scattering and randomly sampled four-phonon processes, after a fit of force constants to given forces (60 atoms, 63 three-phonon q-points): 19 min on 16 vCPUs (AMD EPYC).", "Together these used 13 vCPU-hours."]}}